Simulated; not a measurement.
{"formula": "Cs5P5Se12", "space_group": "P-4", "property": "relaxed structure and ground state", "method": {"name": "optB88-vdW", "program": "VASP 6.6.1", "in_general": "The crystal is relaxed with density functional theory in VASP, a plane-wave PAW code, using optB88-vdW, a nonlocal van der Waals functional, with spin. DFT starts from a learned potential's guess (PET-MAD or PET-OMat) where that lies near the starting structure, and from the starting structure too where the guess goes far. A few collinear magnetic orders are tried wherever a moment survives, and the relaxation keeps the starting symmetry unless such an order lowers it. All this is at 0 K, for perfectly ordered crystals, without zero-point energy, spin–orbit coupling or a Hubbard U. VASP gives the energies, forces and stresses, and our own optimiser moves the atoms and the cell, with the stress corrected for the finite cutoff."}, "structure": {"cell": {"a": 13.887, "c": 7.574}, "sites": [["Cs", "2e", 0, 0, 0.248], ["Cs", "4h", 0.0274, 0.3239, 0.2553], ["Cs", "4h", 0.3202, 0.3459, 0.7328], ["P", "2g", 0, 0.5, 0.7557], ["P", "4h", 0.1169, 0.7457, 0.7474], ["P", "4h", 0.2051, 0.6052, 0.7348], ["Se", "4h", 0.0344, 0.3121, 0.7501], ["Se", "4h", 0.1328, 0.519, 0.9624], ["Se", "4h", 0.1539, 0.8249, 0.5051], ["Se", "4h", 0.1563, 0.8191, 0.9938], ["Se", "4h", 0.1634, 0.5293, 0.4909], ["Se", "4h", 0.3571, 0.6268, 0.7792]], "relaxed_in": "optB88-vdW", "starting_structure": "a measured one from the Crystallography Open Database", "before_relaxation": {"space_group": "P-4", "cell": {"a": 13.968, "c": 7.546}, "sites": [["Cs", "2e", 0, 0, 0.2477], ["Cs", "4h", 0.0355, 0.324, 0.2544], ["Cs", "4h", 0.3124, 0.3453, 0.7288], ["P", "2g", 0, 0.5, 0.754], ["P", "4h", 0.1125, 0.7436, 0.7463], ["P", "4h", 0.1994, 0.6076, 0.7322], ["Se", "4h", 0.0355, 0.3129, 0.7479], ["Se", "4h", 0.1275, 0.5222, 0.9526], ["Se", "4h", 0.1473, 0.822, 0.5089], ["Se", "4h", 0.1492, 0.8144, 0.991], ["Se", "4h", 0.1651, 0.5356, 0.4867], ["Se", "4h", 0.3466, 0.6302, 0.7868]]}}, "values": {"volume_Å3_per_atom": 33.19, "density_g_per_cm3": 4.02, "formation_energy_eV_per_atom": -0.643, "band_gap_eV": 1.21, "least_direct_gap_eV": 1.31, "magnetic_order": "none"}, "measured": ["Measured at 292 K: a = 13.968 Å and c = 7.546 Å (Chung et al., Chemical Communications, 2007; COD 7102351). The relaxed volume is 0.8% smaller. In the measured cell, the relaxed fractional coordinates put every atom within 0.17 Å of its measured place."], "notes_on_the_results": {"notes": ["Relaxed Cs₅P₅Se₁₂: space group P-4, 44 atoms in the primitive cell, 33.19 Å³ per atom, 4.02 g/cm³", "Neighbours: Cs1 has 8 Se at 3.74 to 3.84 Å, 2 Cs at 3.76 and 3.82 Å and 2 P at 3.89 Å [2 more Se at 4.36 Å]. Cs2 has 10 Se at 3.62 to 3.86 Å. Cs3 has 11 Se at 3.70 to 4.51 Å. P1 has 4 Se (2 at 2.43 and 2 at 2.65 Å). P2 has 3 Se (2 at 2.20 and 1 at 2.25 Å), 1 P at 2.31 Å and 1 Cs at 3.89 Å. P3 has 3 Se (1 at 2.16, 1 at 2.20 and 1 at 2.33 Å) and 1 P at 2.31 Å. Se1 has 2 P at 2.25 and 2.65 Å (101° apart) and 3 Cs (1 at 3.75, 1 at 3.83 and 1 at 4.00 Å). Se2 has 2 P at 2.33 and 2.43 Å (85° apart) and 4 Cs at 3.80 to 4.37 Å. Se3 and Se4 have 1 P at 2.20 Å and 5 Cs at 3.62 to 3.87 Å. Se5 has 1 P at 2.20 Å and 4 Cs at 3.70 to 3.86 Å. Se6 has 1 P at 2.16 Å and 4 Cs (1 at 3.77, 2 at 3.95 and 1 at 4.51 Å).", "Formation energy: −0.643 eV per atom, from bcc Cs (space group Im-3m), black P (space group Cmce; measured enthalpies usually start from red P or else from white P, which lies higher) and trigonal Se (space group P3_121).", "Magnetism: no moments survive from a start with parallel spins.", "Band gap (optB88-vdW): 1.21 eV, indirect, from Γ to M. The least direct gap is 1.31 eV, at Γ."]}, "run_times": {"this_calculation": ["The learned potential PET-MAD, first guess at the structure, which DFT may not use (44 atoms): 14 s on 4 vCPUs (AMD EPYC).", "VASP, optB88-vdW single point, 2 runs (44 atoms): 4.9 min (4 k-points, spin-polarised, light settings) and 5.9 min (16 k-points) on 32 vCPUs.", "The learned potential PET-OMat, finite-difference Hessian to precondition DFT's relaxation (44 atoms): 13 s on 4 vCPUs (AMD EPYC).", "VASP, optB88-vdW relaxation (44 atoms, 4 k-points, 5 steps): 20 min on 32 vCPUs (AMD EPYC).", "VASP, optB88-vdW single point with band energies (44 atoms, 8 k-points, bands at 54 k-points): 19 min on 32 vCPUs (AMD EPYC).", "Together these used 27 vCPU-hours."]}}